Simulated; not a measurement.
{"material": "Ba₀.₅Sr₀.₅TiO₃/SrSn₀.₇₅Ti₀.₂₅O₃ on SrTiO₃(001)", "family": "junctions of perovskite oxides", "design": {"substrate": "SrTiO3", "face": "001", "first": "Ba0.5Sr0.5TiO3", "second": "SrSn0.75Ti0.25O3"}, "junction": "Ba₀.₅Sr₀.₅TiO₃/SrSn₀.₇₅Ti₀.₂₅O₃ on SrTiO₃(001)", "structure": "perovskite", "substrate": "SrTiO₃", "face": "(001)", "method": {"program": "dft", "version": "0.2.0 for most permittivities and relaxations of superlattices", "settings": "PAW at 520 eV. Each layer is relaxed in r²SCAN as a strained bulk crystal. Its band edges are those of a dielectric-dependent hybrid, which is PBE0 with its share of exact exchange set once to the inverse of the layer's electronic permittivity in r²SCAN. r²SCAN adds the shifts from a finer k-mesh and from spin–orbit coupling. The potentials at the atoms of an r²SCAN superlattice line up the two layers, whose middles are held while the interfaces relax, and the barriers are the mean of its two interfaces'."}, "check_against_measurements": {"summary": "The barrier for holes was compared with five measured junctions (Schafranek et al., 2011; Treske et al., 2015; Baniecki et al., 2017; Kim et al., 2019; Hoffmann et al., 2026), which are too few for a verdict. Two of the five are photoemission values that their authors think 0.3 and 0.4 eV too small, and two more junctions were left out since laboratories disagree. Its mean error was 0.58 eV in a value, more than the measured values' mean size of 0.34 eV, and 0.43 eV in a change between two junctions, which beats predicting no change (0.73 eV) only through one of the five. Two barriers calculated as 1.1 eV were measured as 0.16 and 0.30 eV, and one calculated as −0.54 eV as 0.15 eV. HSE06, which hadn't been chosen beforehand, did better on the same five, with 0.37 eV in a value and 0.16 eV in a change. The barrier for electrons did worse than predicting no change, with a mean error of 1.2 eV on six junctions, whose values were derived from valence offsets and gaps, or from tunnelling fits that their authors call underestimates (Kim et al., 2017 and 2019; Cho et al., 2021). Alloys and the gaps are unchecked.", "properties": {"barrier for holes": {"bar": "missed, with too few cases, an error in a change of 0.43 eV, against a bar of 0.35 and 0.73 for predicting no change, and an error in a value of 0.58 eV, against a bar of 0.17", "least_change_taken_as_resolved": "0.75 eV"}}, "failed": {"barrier for electrons": "an error in a change of 0.83 eV, against a bar of 0.13 and 0.27 for predicting no change"}}, "warnings": "An alloy is one small ordered cell, the interfaces are undoped, and the atoms don't vibrate. Whether a layer could be grown, or would relax its strain, separate or take another structure, is untested. Each bulk layer keeps a centre of inversion, so a ferroelectric is calculated unpolarised. The superlattice's free planes can polarise. In five junctions with a titanate, barring their moves in the plane changed the r²SCAN line-up by up to 0.05 eV. Relaxed in the DFT code's r²SCAN, eleven alloys' lattice constants lay from 0.1% below to 0.8% above the interpolated ones, so an alloy's strains can be out by that much. Two B cations in equal amounts are in rock-salt order, whose gap may be far from a random alloy's. The layers share an AO plane at one interface and a BO₂ plane at the other, and the barriers are the mean of the two. Those planes leave no charge even where the cations' valences differ, so any electron gas is left out.", "definitions": "The barrier for electrons is the second layer's conduction edge less the first's, and that for holes is the first's valence edge less the second's. Of the four methods, the last is the result, and the only one that the check against measurements speaks of. The substrate only sets the lattice in the plane. Strain is positive under tension, against a lattice that in an alloy is interpolated linearly between calculated ones.", "barriers_from_the_first_layer_into_the_second_eV": {"r²SCAN": {"electrons": 1.339, "holes": 0.338}, "HSE06": {"electrons": 1.205, "holes": 0.411}, "dielectric-dependent hybrid": {"electrons": 1.415, "holes": 0.795}, "that hybrid with spin–orbit coupling": {"electrons": 1.421, "holes": 0.795}}, "calculated_alignment": "straddling (type I)", "layers": [{"material": "Ba₀.₅Sr₀.₅TiO₃", "is_an_ordered_model_of_an_alloy": true, "strains_along_the_cell_vectors_in_the_plane_percent": [-1.11, -1.11], "principal_strains_in_the_plane_percent": [-1.11, -1.11], "strain_along_the_growth_percent": 0.75, "mean_bonds_A": {"Ti–O": 1.965}, "mean_B_O_B_angles_degrees": {"in the plane": 178.3, "across the plane": 180.0}, "electronic_permittivity_r2scan": 5.83, "share_of_exact_exchange": 0.172, "orbitals_of_the_edges_r2scan": {"valence": {"O 2p": 0.999}, "conduction": {"Ti 3d": 1.0}}, "gap_eV": {"r²SCAN": 2.208, "HSE06": 3.28, "dielectric-dependent hybrid": 3.312, "that hybrid with spin–orbit coupling": 3.3}, "structure_before_relaxing_A": {"symbols": ["O", "O", "O", "O", "O", "O", "O", "O", "O", "O", "O", "O", "Ti", "Ti", "Ti", "Ti", "Ba", "Sr", "Ba", "Sr"], "cell": [[5.524, 0.0, 0.0], [0.0, 5.524, 0.0], [0.0, 0.0, 7.953082]], "positions": [[1.2429, 1.5191, -0.198822], [4.0049, 1.2429, 0.198822], [1.5191, 4.2811, -0.198822], [4.2811, 4.0049, 0.198822], [0.276207, 0.0, 1.98827], [2.485793, 2.762, 1.98827], [1.2429, 1.5191, 4.175363], [4.0049, 1.2429, 3.777719], [1.5191, 4.2811, 4.175363], [4.2811, 4.0049, 3.777719], [-0.276207, 0.0, 5.964811], [3.038207, 2.762, 5.964811], [0.0, 0.0, 0.0], [2.762, 2.762, 0.0], [0.0, 0.0, 3.976541], [2.762, 2.762, 3.976541], [2.762, 0.0, 1.98827], [0.0, 2.762, 1.98827], [2.762, 0.0, 5.964811], [0.0, 2.762, 5.964811]]}, "structure_after_relaxing_A": {"symbols": ["O", "O", "O", "O", "O", "O", "O", "O", "O", "O", "O", "O", "Ti", "Ti", "Ti", "Ti", "Ba", "Sr", "Ba", "Sr"], "cell": [[5.524, 0.0, 0.0], [0.0, 5.524, 0.0], [0.0, 0.0, 7.959382]], "positions": [[1.359975, 1.402015, 7.959351], [4.16397, 1.401981, 8.1e-05], [1.36003, 4.122019, 7.959301], [4.164025, 4.121985, 3.1e-05], [-1e-05, -0.000132, 1.989845], [2.761975, 2.762056, 1.989845], [1.359975, 1.402015, 3.979722], [4.16397, 1.401981, 3.97961], [1.36003, 4.122019, 3.979772], [4.164025, 4.121985, 3.97966], [5.52401, 0.000132, 5.969536], [2.762025, 2.761944, 5.969536], [0.0, -0.0, 0.0], [2.762, 2.762, 0.0], [0.0, -0.0, 3.979691], [2.762, 2.762, 3.979691], [2.761997, -3e-05, 1.989845], [3.3e-05, 2.76202, 1.989845], [2.762003, 3e-05, 5.969536], [-3.3e-05, 2.76198, 5.969536]]}}, {"material": "SrSn₀.₇₅Ti₀.₂₅O₃", "is_an_ordered_model_of_an_alloy": true, "strains_along_the_cell_vectors_in_the_plane_percent": [-2.63, -2.63], "principal_strains_in_the_plane_percent": [-2.63, -2.63], "strain_along_the_growth_percent": 2.78, "mean_bonds_A": {"Sn–O": 2.037, "Ti–O": 1.959}, "mean_B_O_B_angles_degrees": {"in the plane": 156.7, "across the plane": 179.8}, "electronic_permittivity_r2scan": 4.21, "share_of_exact_exchange": 0.238, "orbitals_of_the_edges_r2scan": {"valence": {"O 2p": 0.987, "Sr 4p": 0.006}, "conduction": {"O 2s": 0.019, "O 2p": 0.12, "Sn 5s": 0.008, "Sn 5p": 0.043, "Ti 3d": 0.792, "Sr 5s": 0.016}}, "gap_eV": {"r²SCAN": 3.885, "HSE06": 4.896, "dielectric-dependent hybrid": 5.521, "that hybrid with spin–orbit coupling": 5.517}, "structure_before_relaxing_A": {"symbols": ["O", "O", "O", "O", "O", "O", "O", "O", "O", "O", "O", "O", "Sn", "Sn", "Sn", "Ti", "Sr", "Sr", "Sr", "Sr"], "cell": [[5.524, 0.0, 0.0], [0.0, 5.524, 0.0], [0.0, 0.0, 8.152152]], "positions": [[1.2429, 1.5191, -0.2038], [4.0049, 1.2429, 0.2038], [1.5191, 4.2811, -0.2038], [4.2811, 4.0049, 0.2038], [0.276206, 0.0, 2.038038], [2.485794, 2.762, 2.038038], [1.5191, 1.2429, 4.279875], [4.2811, 1.5191, 3.872276], [1.2429, 4.0049, 4.279875], [4.0049, 4.2811, 3.872276], [-0.276206, 0.0, 6.114114], [3.038206, 2.762, 6.114114], [0.0, 0.0, 0.0], [2.762, 2.762, 0.0], [0.0, 0.0, 4.076076], [2.762, 2.762, 4.076076], [2.762, 0.0, 2.038038], [0.0, 2.762, 2.038038], [2.762, 0.0, 6.114114], [0.0, 2.762, 6.114114]]}, "structure_after_relaxing_A": {"symbols": ["O", "O", "O", "O", "O", "O", "O", "O", "O", "O", "O", "O", "Sn", "Sn", "Sn", "Ti", "Sr", "Sr", "Sr", "Sr"], "cell": [[5.524, 0.0, 0.0], [0.0, 5.524, 0.0], [-4e-06, -0.001248, 8.246068]], "positions": [[1.042528, 1.719248, 8.243219], [3.8035, 1.042524, 0.002263], [1.720496, 4.480227, 8.243805], [4.481468, 3.803504, 0.002849], [0.00331, -0.000312, 2.070605], [2.758931, 2.761491, 2.11463], [1.645687, 1.182326, 4.124663], [4.341052, 1.645072, 4.121358], [1.182944, 3.877679, 4.12471], [3.87831, 4.340426, 4.121405], [5.520687, -0.000936, 6.175463], [2.765065, 2.761261, 6.131438], [-0.0, -0.0, -0.0], [2.762, 2.762, -0.0], [-2e-06, -0.000624, 4.123034], [2.761998, 2.761376, 4.123034], [2.76174, -0.000823, 2.109534], [0.001018, 2.761009, 2.109527], [2.762256, -0.000426, 6.136534], [-0.001022, 2.761742, 6.136541]]}}], "superlattice": {"thicknesses_A": {"Ba₀.₅Sr₀.₅TiO₃": 21.9, "SrSn₀.₇₅Ti₀.₂₅O₃": 26.8}, "atoms_held": [1, 3, 6, 8, 11, 14, 17, 20, 23, 26, 29, 31, 34, 36, 39, 42, 45, 48, 51, 53, 56, 59, 63, 66, 70, 73, 76, 79, 82, 85, 89, 92, 95, 98, 102, 105, 108, 111, 115, 118], "structure_before_relaxing_A": {"symbols": ["O", "O", "O", "O", "O", "O", "O", "O", "O", "O", "O", "O", "O", "O", "O", "O", "O", "O", "O", "O", "O", "O", "O", "O", "O", "O", "O", "O", "O", "O", "O", "O", "O", "Ti", "Ti", "Ti", "Ti", "Ti", "Ti", "Ti", "Ti", "Ti", "Ti", "Ti", "Ba", "Ba", "Ba", "Sr", "Sr", "Sr", "Ba", "Ba", "Sr", "Sr", "Sr", "O", "O", "O", "O", "O", "O", "O", "O", "O", "O", "O", "O", "O", "O", "O", "O", "O", "O", "O", "O", "O", "O", "O", "O", "O", "O", "O", "O", "O", "O", "O", "O", "O", "O", "O", "O", "O", "O", "O", "Sn", "Sn", "Sn", "Sn", "Sn", "Sn", "Sn", "Sn", "Sn", "Sn", "Ti", "Ti", "Ti", "Sr", "Sr", "Sr", "Sr", "Sr", "Sr", "Sr", "Sr", "Sr", "Sr", "Sr", "Sr", "Sr"], "cell": [[5.524, 0.0, 0.0], [0.0, 5.524, 0.0], [-1.3e-05, -0.004056, 48.688022]], "positions": [[1.359962, 1.397959, 48.687991], [1.359975, 1.402015, 7.959351], [1.359975, 1.402015, 15.918733], [4.16397, 1.401981, 7.959463], [4.16397, 1.401981, 15.918845], [1.360017, 4.117963, 48.687941], [1.36003, 4.122019, 7.959301], [1.36003, 4.122019, 15.918683], [4.164025, 4.121985, 7.959413], [4.164025, 4.121985, 15.918795], [5.52399, -0.000132, 1.989845], [5.52399, -0.000132, 9.949227], [5.52399, -0.000132, 17.908609], [2.761975, 2.762056, 1.989845], [2.761975, 2.762056, 9.949227], [2.761975, 2.762056, 17.908609], [1.359975, 1.402015, 3.979722], [1.359975, 1.402015, 11.939104], [1.359975, 1.402015, 19.898486], [4.16397, 1.401981, 3.97961], [4.16397, 1.401981, 11.938992], [4.16397, 1.401981, 19.898374], [1.36003, 4.122019, 3.979772], [1.36003, 4.122019, 11.939154], [1.36003, 4.122019, 19.898536], [4.164025, 4.121985, 3.97966], [4.164025, 4.121985, 11.939042], [4.164025, 4.121985, 19.898424], [1e-05, 0.000132, 5.969536], [1e-05, 0.000132, 13.928918], [2.762025, 2.761944, 5.969536], [2.762025, 2.761944, 13.928918], [2.762025, 2.761944, 21.8883], [0.0, 0.0, 0.0], [0.0, 0.0, 7.959382], [0.0, 0.0, 15.918764], [2.762, 2.762, 7.959382], [2.762, 2.762, 15.918764], [0.0, 0.0, 3.979691], [0.0, 0.0, 11.939073], [0.0, 0.0, 19.898455], [2.762, 2.762, 3.979691], [2.762, 2.762, 11.939073], [2.762, 2.762, 19.898455], [2.761997, -3e-05, 1.989845], [2.761997, -3e-05, 9.949227], [2.761997, -3e-05, 17.908609], [3.3e-05, 2.76202, 1.989845], [3.3e-05, 2.76202, 9.949227], [3.3e-05, 2.76202, 17.908609], [2.762003, 3e-05, 5.969536], [2.762003, 3e-05, 13.928918], [5.523967, 2.76198, 5.969536], [5.523967, 2.76198, 13.928918], [5.523967, 2.76198, 21.8883], [1.042531, 1.720184, 23.946968], [1.042527, 1.718936, 32.193036], [1.042523, 1.717688, 40.439104], [3.803499, 1.042212, 23.95208], [3.803495, 1.040964, 32.198149], [3.803491, 1.039716, 40.444216], [3.8035, 1.042524, 0.002263], [1.720499, 4.481163, 23.947554], [1.720495, 4.479915, 32.193622], [1.720491, 4.478667, 40.43969], [4.481467, 3.803192, 23.952666], [4.481463, 3.801944, 32.198734], [4.481459, 3.800696, 40.444802], [4.481468, 3.803504, 0.002849], [0.003309, -0.000624, 26.020422], [0.003305, -0.001872, 34.26649], [0.003301, -0.00312, 42.512558], [2.75893, 2.761179, 26.064447], [2.758926, 2.759931, 34.310515], [2.758922, 2.758683, 42.556584], [1.645686, 1.182014, 28.07448], [1.645682, 1.180766, 36.320548], [1.645678, 1.179518, 44.566616], [4.341051, 1.64476, 28.071175], [4.341047, 1.643512, 36.317244], [4.341043, 1.642264, 44.563312], [1.182943, 3.877367, 28.074528], [1.182939, 3.876119, 36.320595], [1.182935, 3.874871, 44.566664], [3.878309, 4.340114, 28.071222], [3.878305, 4.338866, 36.31729], [3.878301, 4.337618, 44.563358], [5.52069, 0.0, 21.879212], [5.520686, -0.001248, 30.12528], [5.520682, -0.002496, 38.371348], [5.520678, -0.003744, 46.617416], [2.765064, 2.760949, 30.081255], [2.76506, 2.759701, 38.327324], [2.765056, 2.758453, 46.573392], [-1e-06, -0.000312, 23.949818], [-5e-06, -0.00156, 32.195886], [-9e-06, -0.002808, 40.441954], [2.761999, 2.761688, 23.949818], [2.761995, 2.76044, 32.195886], [2.761991, 2.759192, 40.441954], [2.762, 2.762, 0.0], [-3e-06, -0.000936, 28.072852], [-7e-06, -0.002184, 36.31892], [-1.1e-05, -0.003432, 44.564988], [2.761997, 2.761064, 28.072852], [2.761993, 2.759816, 36.31892], [2.761989, 2.758568, 44.564988], [2.761739, -0.001135, 26.059351], [2.761735, -0.002383, 34.305419], [2.761731, 5.520369, 42.551488], [0.001017, 2.760697, 26.059344], [0.001013, 2.759449, 34.305412], [0.001009, 2.758201, 42.55148], [2.762259, 0.00051, 21.840284], [2.762255, -0.000738, 30.086352], [2.762251, -0.001986, 38.33242], [2.762247, -0.003234, 46.578487], [5.522977, 2.76143, 30.086358], [5.522973, 2.760182, 38.332426], [5.522969, 2.758934, 46.578494]]}, "structure_after_relaxing_A": {"symbols": ["O", "O", "O", "O", "O", "O", "O", "O", "O", "O", "O", "O", "O", "O", "O", "O", "O", "O", "O", "O", "O", "O", "O", "O", "O", "O", "O", "O", "O", "O", "O", "O", "O", "Ti", "Ti", "Ti", "Ti", "Ti", "Ti", "Ti", "Ti", "Ti", "Ti", "Ti", "Ba", "Ba", "Ba", "Sr", "Sr", "Sr", "Ba", "Ba", "Sr", "Sr", "Sr", "O", "O", "O", "O", "O", "O", "O", "O", "O", "O", "O", "O", "O", "O", "O", "O", "O", "O", "O", "O", "O", "O", "O", "O", "O", "O", "O", "O", "O", "O", "O", "O", "O", "O", "O", "O", "O", "O", "O", "Sn", "Sn", "Sn", "Sn", "Sn", "Sn", "Sn", "Sn", "Sn", "Sn", "Ti", "Ti", "Ti", "Sr", "Sr", "Sr", "Sr", "Sr", "Sr", "Sr", "Sr", "Sr", "Sr", "Sr", "Sr", "Sr"], "cell": [[5.524, 0.0, 0.0], [0.0, 5.524, 0.0], [-1.3e-05, -0.004056, 48.688022]], "positions": [[1.136667, 1.55258, 48.647122], [1.359975, 1.402015, 7.959351], [1.356142, 1.404826, 15.919507], [4.16397, 1.401981, 7.959463], [4.162376, 1.399426, 15.919764], [1.533697, 4.363189, 48.558889], [1.36003, 4.122019, 7.959301], [1.361581, 4.124662, 15.919472], [4.164025, 4.121985, 7.959413], [4.167788, 4.119207, 15.919463], [5.524274, -0.001976, 1.977961], [5.52399, -0.000132, 9.949227], [5.524068, -0.000241, 17.910788], [2.760528, 2.761454, 2.008761], [2.761975, 2.762056, 9.949227], [2.761739, 2.762129, 17.90694], [1.373063, 1.386211, 3.982496], [1.359975, 1.402015, 11.939104], [1.402196, 1.359968, 19.916287], [4.178608, 1.4152, 3.982075], [4.16397, 1.401981, 11.938992], [4.184435, 1.422889, 19.903487], [1.344497, 4.10638, 3.982715], [1.36003, 4.122019, 11.939154], [1.339602, 4.101269, 19.904467], [4.149346, 4.13464, 3.982391], [4.164025, 4.121985, 11.939042], [4.121514, 4.164059, 19.916227], [-0.000321, -0.000732, 5.972943], [1e-05, 0.000132, 13.928918], [2.761679, 2.761752, 5.967812], [2.762025, 2.761944, 13.928918], [2.7626, 2.761502, 21.862809], [-0.000338, -0.000287, -0.076293], [0.0, -0.0, 7.959382], [3.4e-05, -1.2e-05, 15.91727], [2.762, 2.762, 7.959382], [2.76199, 2.762008, 15.924873], [0.001317, 0.002482, 3.960801], [0.0, 0.0, 11.939073], [-0.000122, 0.000124, 19.902042], [2.763797, 2.76435, 3.991903], [2.762, 2.762, 11.939073], [2.761961, 2.762097, 19.916492], [2.761762, 0.000311, 1.992728], [2.761997, -3e-05, 9.949227], [2.761955, 7.2e-05, 17.909001], [0.000344, 2.762686, 2.039772], [3.3e-05, 2.76202, 9.949227], [-0.000102, 2.762029, 17.892986], [2.762123, 0.000299, 5.971358], [2.762003, 3e-05, 13.928918], [5.524715, 2.762803, 5.978313], [5.523967, 2.76198, 13.928918], [5.523933, 2.762207, 21.802919], [1.039587, 1.722662, 23.942909], [1.042527, 1.718936, 32.193036], [1.042567, 1.717883, 40.440039], [3.800187, 1.038806, 23.943913], [3.803495, 1.040964, 32.198149], [3.803716, 1.040413, 40.443596], [3.990039, 1.156464, -0.127058], [1.72333, 4.484574, 23.94234], [1.720495, 4.479915, 32.193622], [1.720546, 4.478727, 40.438564], [4.48363, 3.801225, 23.944329], [4.481463, 3.801944, 32.198734], [4.480862, 3.801081, 40.444238], [4.386358, 3.966888, -0.041043], [0.001521, -0.000212, 26.015997], [0.003305, -0.001872, 34.26649], [0.00311, -0.00472, 42.515092], [2.760559, 2.761015, 26.06678], [2.758926, 2.759931, 34.310515], [2.759022, 2.758565, 42.553439], [1.645647, 1.18248, 28.07438], [1.645682, 1.180766, 36.320548], [1.651846, 1.171745, 44.563196], [4.340922, 1.645168, 28.07166], [4.341047, 1.643512, 36.317244], [4.347082, 1.646377, 44.564243], [1.183178, 3.877593, 28.073606], [1.182939, 3.876119, 36.320595], [1.177442, 3.868311, 44.56792], [3.878059, 4.340265, 28.071254], [3.878305, 4.338866, 36.31729], [3.873295, 4.342563, 44.561333], [5.523273, 8.8e-05, 21.856182], [5.521035, -0.001744, 30.123867], [5.520682, -0.002496, 38.371348], [5.52273, -0.003842, 46.63229], [2.764435, 2.76123, 30.081143], [2.76506, 2.759701, 38.327324], [2.762984, 2.756238, 46.544115], [-0.000192, -0.000118, 23.936449], [-5e-06, -0.00156, 32.195886], [7e-06, -0.002766, 40.444679], [2.761711, 2.761648, 23.96571], [2.761995, 2.76044, 32.195886], [2.76172, 2.759255, 40.438341], [2.761708, 2.761742, -0.077183], [-0.000133, -0.000674, 28.069104], [-7e-06, -0.002184, 36.31892], [0.000329, -0.004242, 44.574156], [2.7621, 2.761318, 28.077807], [2.761993, 2.759816, 36.31892], [2.761775, 2.757979, 44.546711], [2.761492, -0.000472, 26.056132], [2.761735, -0.002383, 34.305419], [2.761961, 5.520077, 42.550584], [-0.000168, 2.761752, 26.055595], [0.001013, 2.759449, 34.305412], [-0.000294, 2.75863, 42.554705], [2.761938, 4e-05, 21.814779], [2.762113, -0.000843, 30.085313], [2.762251, -0.001986, 38.33242], [2.762654, -0.003093, 46.578564], [5.523625, 2.76138, 30.085224], [5.522973, 2.760182, 38.332426], [5.523654, 2.757343, 46.615328]]}}, "run_times": ["r²SCAN relaxation of a strained layer in the DFT code, 4 runs (20 atoms): 21 to 133 s each on 16 vCPUs (AMD EPYC, Intel Xeon).", "r²SCAN bands and permittivity of a strained layer in the DFT code, 2 runs (20 atoms): 145 to 146 s each on 16 vCPUs (AMD EPYC, Intel Xeon).", "r²SCAN, HSE06, dielectric-dependent hybrid and spin–orbit levels of a strained layer in the DFT code, 2 runs (20 atoms): 88 to 167 s each on 16 vCPUs (AMD EPYC).", "r²SCAN relaxation of the superlattice (120 atoms): 169 s on 16 vCPUs (AMD EPYC)."]}